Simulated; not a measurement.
{"formula": "NaAgRuF6", "space_group": "P-31c", "property": "band gap", "method": {"name": "HSE06, without phonons or spin–orbit coupling", "program": "dft", "known_error": "In our one test on a magnet of a 4d or 5d metal HSE06's gap was about 2 eV wider than the measured one, and in 44 magnetic insulators of 3d metals it missed by 0.7 eV on average."}, "notes": ["The least direct gap is taken within one spin.", "The remaining notes are on the crystal's structure and ground state.", "r²SCAN can choose the wrong magnetic order, or give one to a crystal that really has none."], "caution": "The crystal's structure or ground state is in some doubt; see the notes after the results.", "values": {"band_gap_eV": 2.07, "gap_type": "indirect", "valence_top_at": "Γ", "conduction_bottom_at": "M", "least_direct_gap_eV": 2.16, "least_direct_gap_at": "Γ"}, "structure": {"cell": {"a": 5.648, "c": 9.503}, "sites": [["Na", "2c", "1/3", "2/3", 0.25], ["Ag", "2b", 0, 0, 0], ["Ru", "2d", "2/3", "1/3", 0.25], ["F", "12i", 0.0473, 0.3865, 0.6358]], "relaxed_in": "r²SCAN", "starting_structure": "a calculated one from the Alexandria database"}, "ground_state": {"method": "r²SCAN", "program": "dft", "energy_above_hull_meV_per_atom": 16, "band_gap_eV": 0.38, "magnetic_order": "ferromagnetic", "kind_of_order_is_decided_in_this_method": false}, "notes_on_the_results": {"notes": ["Both edges belong to the minority spin.", "The remaining notes are on the crystal's structure and ground state.", "The magnetic order is undecided, since the lowest states are too close to rank with confidence.", "The gap depends on the order: in r²SCAN and on the same k-points, another state, with opposed spins and no net moment, has a gap that is 0.11 eV wider.", "A distortion to a lower symmetry strains the crystal by up to 0.9% and shifts atoms by up to 0.05 Å, which is averaged out in the structure that is given.", "The ground state leaves out spin–orbit coupling, which is strong on Ru, and can change or remove the moments, and with them the order and any gap."]}, "run_times": {"this_property": ["HSE06 single point with band energies (18 atoms, 30 k-points, bands at 5 k-points, spin-polarised): 33 s on 16 vCPUs (AMD EPYC)."]}}